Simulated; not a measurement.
{"formula": "PbTeO3", "space_group": "P4_1", "property": "point defect", "of": {"defect": "interstitial O"}, "method": {"name": "r²SCAN supercell at one k-point, searched from several starting structures in PBEsol, corrected for its size, and set against HSE06's band edges", "program": "VASP 6.6.1, with our DFT code for the band edges and the permittivity, and pydefect 0.10.1 for the correction"}, "notes": ["Only its likeliest places were calculated, so a lower one may have been missed. Only the nearest neighbours are listed, so longer bonds may be left out. In such a compound of Pb, HSE06's gap may be too wide as well as too narrow, and the levels' depths err with it. The edges' error also passes into the formation energies of charged states, and of those with a shallow or localised carrier.", "The remaining notes are on the crystal's structure and ground state.", "The gap in r²SCAN is typically 20 to 30% too narrow, by our tests.", "With spin–orbit coupling a gap in r²SCAN is usually too narrow, so it needn't be nearer the real one than the gap without."], "values": {"host_band_gap_eV": 3.82, "stable_charges": [2, 0, -2], "further_charges_may_be_stable": true, "transition_levels": [{"charges": "+2/0", "above_valence_band_eV": 0.65, "below_conduction_band_eV": 3.17}, {"charges": "0/-2", "above_valence_band_eV": 2.29, "below_conduction_band_eV": 1.53}], "formation_energy_with_fermi_level_at_valence_band_top_eV": {"+2": -0.36, "+1": 0.38, "0": 0.95, "-2": 5.52}, "formation_energy_with_fermi_level_in_mid_gap_eV": 0.95, "growth_for_these_energies": {"favours_the_defect": "most", "chemical_potentials_from_elements_at_0_K_eV": {"O": -1.25}, "in_equilibrium_with": ["solid Pb₂Te₃O₈ from the Materials Project", "solid Pb₂TeO₅ from the Materials Project"]}, "opposite_growth": {"chemical_potentials_from_elements_at_0_K_eV": {"O": -1.69}, "in_equilibrium_with": ["solid PbTe from the Materials Project"], "adds_to_formation_energy_eV": 0.44}}, "structure": {"cell": {"a": 5.363, "c": 11.998}, "sites": [["Pb", "4a", 0.2442, 0.2441, 0], ["Te", "4a", 0.2497, 0.2562, 0.4913], ["O", "4a", 0.018, 0.6143, 0.3387], ["O", "4a", 0.0634, 0.8801, 0.9521], ["O", "4a", 0.1215, 0.4773, 0.5976]], "relaxed_in": "r²SCAN", "starting_structure": "a calculated one from the Materials Project"}, "ground_state": {"method": "r²SCAN", "program": "our DFT code", "energy_above_hull_meV_per_atom": 0, "magnetic_order": "none"}, "notes_on_the_results": {"notes": ["Charges from +2 to −2 were calculated, in a supercell of 80 atoms whose images lie 10.7 Å apart. There, at one mean-value k-point, away from Γ, VASP relaxed a range of defect structures with PBEsol, and then, with r²SCAN, the best at each charge that the defect held. A relaxation stops, often at its first step in the second functional, once it is predicted to gain under 4 meV more in the first or 8 meV in the second, and that gain is counted. One that runs out of steps may have up to 50 meV left. The size correction (after Kumagai and Oba) uses a static permittivity of 22 to 28 by axis.", "Aligned by the mean electrostatic potential, HSE06's valence-band top lies 0.46 eV below r²SCAN's, and its conduction-band bottom 0.20 eV above r²SCAN's, whose gap is 3.16 eV with the supercell's settings. These values leave out spin–orbit coupling, which narrows the ground state's gap by 0.19 eV. Unless it is said below, a deep level stays put while those edges move, so its depth changes by that edge's shift.", "The level (+2/0) takes more than one electron at once, but there the charge +1 lies 0.08 eV higher, so near that a negative U isn't shown. The level (0/−2) takes more than one electron at once (negative U), and there the charge −1 lies 0.24 eV higher with its hole self-trapped (and its self-interaction taken out).", "At a charge of −2, it has 1 Te at 1.90 Å, and 2 O atoms have moved 0.6 to 0.8 Å off their sites. At a charge of 0, it has 1 Te at 1.83 Å. At a charge of +2, it has 1 Te at 1.92 Å and 1 Pb at 2.24 Å, and 3 O atoms have moved 0.5 to 0.7 Å off their sites.", "From its element at 0 K, whatever else that would form, it costs 1.25 eV less.", "The following capture's numbers are only for information, and aren't settled, since one of its two states is never stable. At a charge of −1 the defect can capture an electron from the conduction-band bottom, which frees 1.78 eV. The atoms then move, and give 0.97 eV to phonons, so the emission peaks at 0.81 eV. Of that relaxation, 0.26 eV is the correction for the cell's size, mostly for the ions' polarisation beyond it. The motion and its forces are only those within the cell. By the forces that set off that motion, the phonons' mean energy is 55 meV, and so the Huang–Rhys factor is 18. That makes the band 0.54 eV wide at half its height in the cold, and 0.61 eV at 300 K. The two states' parabolas cross 0.17 eV up, which is the classical barrier to capture without light. Any error in HSE06's gap passes into these energies. This capture is at the level (−1/−2), 2.04 eV above the valence-band top and 1.78 eV below the conduction-band bottom. That isn't among the levels above, since the state at a charge of −1 misses being stable by 0.24 eV where it comes nearest. In that state the hole traps itself. 28% of its orbital is on one O, with 23% on one Te and 29% in all on two more O nearby. The first O's 2 bonds to Pb, of 2.27 to 2.38 Å, lengthen by between 0.03 and 0.13 Å, and its bond to Te, of 2.27 Å, shortens by 0.20 Å. The O moves 0.27 Å relative to those neighbours. Stiff modes rule the phonons' mean energy, so the Huang–Rhys factor is a lower bound. In our tests in GaN, this method's emission peaks were 0.15 to 0.9 eV too low.", "Its structures include those of a second search, for the crystal's doping limits, which chooses its own starting structures and charges. The best structure at a charge of −2 came from the search for a trapped hole, one of whose distortions stays when the hole is taken out. That search was then made again. Each of those new best structures, as PBEsol had it, was also relaxed at the charges beside its own, which gave no clearly lower state in which the defect holds its charge. Such a structure was kept in place of the first search's only if r²SCAN put it over 0.05 eV lower, both with and without the size correction and the band edges' moves. As a check, the structure that traps the hole was relaxed in r²SCAN without it, at a charge of −2. It ended 0.02 eV below the state that is counted, or 0.01 eV below it with the size correction. The values leave that gain out.", "With the Fermi level at the valence-band top, the formation energy is 3.48 eV at a charge of −1. By these runs that charge is never stable.", "O₂ is taken as no richer than at 1000 K and 1 bar, and all else is at 0 K. With the Fermi level less than 0.18 eV above the valence-band top, or less than 1.06 eV below the conduction-band bottom, its energy is below zero, so it would form until it had pushed the Fermi level back."], "on_the_method": {"known_error": "This sort of defect wasn't checked systematically, but donors' levels deeper than 0.1 eV were 0.4 eV from measured ones on average, and anion vacancies' 0.6 eV; formation energies were 0.5 eV off for Schottky and Frenkel pairs, nearly all in halides, and a like calculation of neutral oxygen vacancies was 0.8 eV off."}}, "run_times": {"this_property": ["Our DFT code, r²SCAN single point (20 atoms, 36 k-points): 16 s on 4 vCPUs (Intel Xeon 6975P-C).", "Our DFT code, HSE06 single point with band energies (20 atoms, 16 k-points, bands at 3 k-points): 86 s on 16 vCPUs (Intel Xeon).", "Our DFT code, r²SCAN single point with band energies (20 atoms, 64 k-points, bands at 4 k-points): 12 s on 4 vCPUs (AMD EPYC 9R45).", "Our DFT code, r²SCAN DFPT Γ-point phonons, permittivity and Born charges with their ground state (20 atoms, 36 k-points, further k-points of its own for the field's response): 4.5 min on 4 vCPUs (Intel Xeon Platinum 8375C).", "pydefect, finite-size charge corrections, 33 runs: 2 to 6 s each on 4 vCPUs, summing to 1.8 min.", "A calculation may also rest on runs that weren't added for it.", "Its runs, timed or not, include those on the perfect crystal, and any on an element, but not those behind its hull of competing phases."]}}